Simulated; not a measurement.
{"material": "amorphous Zn₀.₈Zr₀.₂O₁.₂ on GaN", "family": "amorphous insulators on GaN and silicon carbide", "design": {"channel": "GaN", "host": "Zn", "guest": "Zr", "share": 0.2, "nitrogen": 0}, "what": "one cell of amorphous Zn₀.₈Zr₀.₂O₁.₂", "formula": "Zn48Zr12O72", "method": "Quenched from the melt with the learned potential PET-MAD, which also gave the vibrations, and relaxed with its cell in r²SCAN (our DFT code). The gap with vibrations is from one snapshot, so its difference from the gap at rest is noisy. A gap is at Γ. It passes over one filled level for every 20 anions, and up to as many empty ones that are spread over fewer than ten atoms. The optical permittivity is from r²SCAN in VASP.", "check_against_measurements": {"summary": "Barriers for holes were compared with 18 photoemission values from three groups, mostly of simple oxides on GaN. A change of insulator within one group's values was 0.63 eV off, against 1.03 eV for predicting no change, but among the metal oxides alone it was hardly better than predicting no change. Barriers for electrons failed the same check (1.6 eV off, no better than no change), and oxynitrides, the interface's own dipole and the other properties are unchecked.", "properties": {"barrier for holes": {"bar": "missed, with an error in a change of 0.63 eV, where 0.5 was allowed and predicting no change gives 1.03", "least_change_taken_as_resolved": "0.65 eV"}}, "failed": {"barrier for electrons": "an error in a change of 1.63 eV, against a bar of 0.50 and 1.60 for predicting no change"}}, "known_limit": "Against 12 measured cases on GaN and SiC, ten of this method's conduction edges were within about 0.8 eV, as often high as low. MgO's was about 3 eV too low, and that of an oxide of Al and Ti 1.5 eV too high. So a change in the barrier for electrons between insulators was no better than predicting none.", "caveats": ["By our own rule, a cell is partly crystallised if its cations' strongest Bragg peak is over half a perfect crystal's. Glassy ones have 0.15 to 0.4 of it, and some lie between.", "The hybrid's gaps of these glasses can miss those of real films by about 2 eV either way. Silica's is 9.9 eV against a measured 8.9 (Afanas'ev and Stesmans, 2000), and MgO's barriers on GaN are 2.3 eV for holes and 0.1 for electrons, against a measured 1.2 and 2.8 (Supardan and colleagues, 2019)."], "quench_ps": 15.3, "partly_crystallised": false, "density_g_cm3": 5.418, "optical_permittivity_zz": 4.127, "gap_ev": {"r2scan": 2.224, "hse06": 3.415, "dielectric_dependent_pbe0": 4.073, "dielectric_dependent_pbe0_with_vibrations": 3.867}, "cations": {"Zn": {"anions_around": 4.062, "median_bond_angstrom": 1.987}, "Zr": {"anions_around": 6.417, "median_bond_angstrom": 2.157}}, "largest_force_left_ev_angstrom": 0.032, "structure_from_learned_potential": {"lattice_angstrom": [[11.845, 0.0, 0.0], [0.0, 11.845, 0.0], [0.0, 0.0, 11.845]], "sites_fractional": [["O", 0.3219, 0.6062, 0.3019], ["Zn", 0.1704, 0.6284, 0.2592], ["Zn", 0.1344, 0.1814, 0.5755], ["Zr", 0.9026, 0.063, 0.9533], ["O", 0.7357, 0.3859, 0.7698], ["O", 0.0529, 0.1731, 0.9752], ["O", 0.8461, 0.6069, 0.2057], ["O", 0.7205, 0.7134, 0.8538], ["Zn", 0.1, 0.1803, 0.8094], ["O", 0.0416, 0.3366, 0.2352], ["Zn", 0.2983, 0.3593, 0.8736], ["O", 0.4589, 0.1545, 0.8969], ["O", 0.8524, 0.5585, 0.6933], ["Zn", 0.9708, 0.4912, 0.179], ["O", 0.2979, 0.227, 0.5892], ["O", 0.07, 0.0461, 0.5065], ["Zr", 0.9227, 0.7243, 0.3134], ["Zr", 0.508, 0.7222, 0.6805], ["Zn", 0.8624, 0.016, 0.2535], ["O", 0.339, 0.605, 0.9392], ["O", 0.6495, 0.7316, 0.5735], ["O", 0.93, 0.6546, 0.964], ["Zn", 0.3564, 0.18, 0.2017], ["O", 0.3038, 0.3327, 0.2345], ["O", 0.4876, 0.9551, 0.2376], ["Zn", 0.1533, 0.9043, 0.4951], ["O", 0.9989, 0.4444, 0.5451], ["O", 0.0474, 0.7622, 0.4703], ["Zn", 0.0592, 0.1348, 0.3496], ["Zn", 0.2212, 0.542, 0.0133], ["Zn", 0.6656, 0.1428, 0.8794], ["Zn", 0.0708, 0.74, 0.6367], ["O", 0.1681, 0.8756, 0.6615], ["Zr", 0.3512, 0.7932, 0.95], ["Zn", 0.5183, 0.0164, 0.0844], ["O", 0.2655, 0.899, 0.3635], ["Zn", 0.7782, 0.6426, 0.0549], ["Zn", 0.3269, 0.89, 0.6638], ["O", 0.6276, 0.2267, 0.426], ["Zn", 0.8857, 0.9501, 0.725], ["O", 0.5441, 0.75, 0.3232], ["O", 0.5684, 0.9731, 0.4646], ["Zn", 0.7798, 0.5073, 0.3399], ["Zn", 0.9045, 0.039, 0.5052], ["Zn", 0.1103, 0.059, 0.0866], ["O", 0.4427, 0.3957, 0.9431], ["O", 0.1468, 0.2482, 0.4163], ["Zr", 0.646, 0.8464, 0.9363], ["O", 0.5416, 0.5698, 0.777], ["Zn", 0.669, 0.2662, 0.6641], ["O", 0.4766, 0.9253, 0.9548], ["O", 0.5966, 0.1389, 0.7334], ["O", 0.2626, 0.2046, 0.8237], ["Zn", 0.4467, 0.8654, 0.4098], ["O", 0.5154, 0.7225, 0.9542], ["Zn", 0.895, 0.2705, 0.1914], ["Zn", 0.5758, 0.3748, 0.4719], ["Zn", 0.7093, 0.5595, 0.7933], ["Zn", 0.1721, 0.3465, 0.1487], ["Zn", 0.0296, 0.3368, 0.9668], ["O", 0.9491, 0.4134, 0.845], ["Zn", 0.4348, 0.6968, 0.2102], ["O", 0.4371, 0.4112, 0.3955], ["O", 0.692, 0.0396, 0.2497], ["O", 0.0633, 0.7624, 0.2116], ["O", 0.1854, 0.382, 0.991], ["O", 0.4208, 0.8103, 0.5595], ["O", 0.8137, 0.3583, 0.3011], ["O", 0.9004, 0.3851, 0.0624], ["Zn", 0.4066, 0.4618, 0.2402], ["Zn", 0.5712, 0.6453, 0.444], ["O", 0.586, 0.8703, 0.7479], ["O", 0.8158, 0.9281, 0.8779], ["Zr", 0.3154, 0.2914, 0.4315], ["O", 0.8114, 0.2741, 0.5841], ["Zn", 0.0586, 0.7197, 0.0475], ["O", 0.4541, 0.5894, 0.5642], ["O", 0.6659, 0.5105, 0.4602], ["O", 0.1656, 0.7497, 0.9233], ["O", 0.668, 0.0253, 0.9971], ["O", 0.1089, 0.5667, 0.1154], ["O", 0.0639, 0.285, 0.6854], ["O", 0.892, 0.1308, 0.3735], ["O", 0.3941, 0.1541, 0.3628], ["O", 0.0423, 0.5566, 0.3336], ["Zn", 0.257, 0.6186, 0.7852], ["O", 0.83, 0.1961, 0.8759], ["Zn", 0.16, 0.4345, 0.6397], ["O", 0.8675, 0.1239, 0.1168], ["Zn", 0.331, 0.9335, 0.2057], ["Zn", 0.6966, 0.1424, 0.1207], ["Zr", 0.4135, 0.1934, 0.7168], ["O", 0.8289, 0.8577, 0.2938], ["O", 0.2947, 0.4572, 0.74], ["O", 0.2248, 0.445, 0.4863], ["Zn", 0.6533, 0.9068, 0.5876], ["O", 0.2659, 0.9452, 0.8888], ["O", 0.8034, 0.9661, 0.5952], ["O", 0.3314, 0.7921, 0.1212], ["O", 0.6926, 0.5148, 0.9736], ["O", 0.5117, 0.1723, 0.1485], ["Zr", 0.5136, 0.5509, 0.9681], ["Zn", 0.0763, 0.4001, 0.3928], ["Zn", 0.8689, 0.7686, 0.8636], ["O", 0.2759, 0.0687, 0.1096], ["Zn", 0.7902, 0.2534, 0.4212], ["O", 0.5111, 0.325, 0.6302], ["Zn", 0.4513, 0.4678, 0.6813], ["Zn", 0.0081, 0.5958, 0.4935], ["Zn", 0.1332, 0.8905, 0.2724], ["O", 0.3571, 0.7518, 0.7702], ["O", 0.1075, 0.5959, 0.714], ["O", 0.3912, 0.0342, 0.6898], ["Zn", 0.3413, 0.5546, 0.4562], ["Zn", 0.9794, 0.5784, 0.8207], ["Zr", 0.1109, 0.897, 0.8423], ["O", 0.6981, 0.7893, 0.0879], ["Zn", 0.3147, 0.0909, 0.9436], ["O", 0.9787, 0.807, 0.7539], ["Zn", 0.5026, 0.267, 0.0146], ["Zr", 0.5592, 0.0913, 0.3502], ["Zr", 0.7841, 0.3648, 0.9362], ["O", 0.8525, 0.6337, 0.4385], ["Zn", 0.6606, 0.8543, 0.2395], ["Zn", 0.5058, 0.0002, 0.803], ["O", 0.0509, 0.0223, 0.2353], ["O", 0.0316, 0.9394, 0.9943], ["Zr", 0.9049, 0.3808, 0.6748], ["Zn", 0.762, 0.6149, 0.5707], ["O", 0.4877, 0.5528, 0.137], ["O", 0.6681, 0.2666, 0.0106], ["O", 0.0104, 0.0404, 0.7947]]}, "structure_after_r2scan": {"lattice_angstrom": [[12.228, -0.185, 0.039], [-0.185, 11.797, -0.082], [0.039, -0.082, 11.445]], "sites_fractional": [["O", 0.3149, 0.6102, 0.3022], ["Zn", 0.1643, 0.6355, 0.2706], ["Zn", 0.1354, 0.187, 0.5767], ["Zr", 0.9166, 0.0636, 0.9423], ["O", 0.741, 0.3881, 0.7604], ["O", 0.0544, 0.182, 0.9775], ["O", 0.8516, 0.6107, 0.2092], ["O", 0.724, 0.7115, 0.8263], ["Zn", 0.1126, 0.1809, 0.8127], ["O", 0.0419, 0.3335, 0.2375], ["Zn", 0.3035, 0.3581, 0.8834], ["O", 0.4535, 0.1461, 0.899], ["O", 0.8731, 0.5479, 0.6663], ["Zn", 0.9635, 0.4866, 0.1999], ["O", 0.2935, 0.2249, 0.5965], ["O", 0.0388, 0.0678, 0.5201], ["Zr", 0.9309, 0.7332, 0.3315], ["Zr", 0.5107, 0.7184, 0.7014], ["Zn", 0.8566, 0.0176, 0.2487], ["O", 0.3446, 0.6041, 0.9535], ["O", 0.6453, 0.7318, 0.5836], ["O", 0.9268, 0.652, 0.9569], ["Zn", 0.3666, 0.1775, 0.2061], ["O", 0.3072, 0.3288, 0.2272], ["O", 0.4625, 0.96, 0.2687], ["Zn", 0.1243, 0.9319, 0.501], ["O", 0.9769, 0.3965, 0.5222], ["O", 0.0294, 0.7893, 0.4691], ["Zn", 0.0417, 0.1449, 0.3555], ["Zn", 0.2213, 0.5476, 0.0257], ["Zn", 0.6927, 0.1362, 0.8521], ["Zn", 0.077, 0.7349, 0.6192], ["O", 0.1731, 0.8762, 0.6568], ["Zr", 0.3558, 0.79, 0.9531], ["Zn", 0.5192, 0.9984, 0.11], ["O", 0.2234, 0.9245, 0.366], ["Zn", 0.7853, 0.6368, 0.0582], ["Zn", 0.3283, 0.8812, 0.6452], ["O", 0.6368, 0.243, 0.4134], ["Zn", 0.9146, 0.9382, 0.7062], ["O", 0.5593, 0.7497, 0.3191], ["O", 0.5933, 0.9917, 0.4729], ["Zn", 0.7662, 0.5229, 0.3323], ["Zn", 0.8724, 0.0883, 0.5221], ["Zn", 0.1144, 0.0716, 0.0886], ["O", 0.4487, 0.3901, 0.9499], ["O", 0.1593, 0.2398, 0.4075], ["Zr", 0.6526, 0.8454, 0.9253], ["O", 0.5444, 0.5532, 0.7737], ["Zn", 0.6591, 0.2706, 0.6518], ["O", 0.4814, 0.9134, 0.9755], ["O", 0.5922, 0.1428, 0.7285], ["O", 0.2683, 0.2014, 0.8316], ["Zn", 0.4859, 0.8723, 0.4153], ["O", 0.5172, 0.7199, 0.9134], ["Zn", 0.8954, 0.2648, 0.1928], ["Zn", 0.567, 0.3806, 0.4604], ["Zn", 0.7051, 0.5503, 0.7927], ["Zn", 0.1721, 0.34, 0.1521], ["Zn", 0.031, 0.3486, 0.9664], ["O", 0.9455, 0.418, 0.844], ["Zn", 0.4343, 0.7024, 0.2186], ["O", 0.4298, 0.4202, 0.3958], ["O", 0.6764, 0.0184, 0.2309], ["O", 0.0614, 0.7612, 0.2108], ["O", 0.1847, 0.3871, 0.991], ["O", 0.441, 0.8119, 0.5592], ["O", 0.8264, 0.3803, 0.2939], ["O", 0.9004, 0.382, 0.0634], ["Zn", 0.3994, 0.4665, 0.2351], ["Zn", 0.5653, 0.6484, 0.4524], ["O", 0.5854, 0.879, 0.7539], ["O", 0.8297, 0.9253, 0.8755], ["Zr", 0.3166, 0.2913, 0.4345], ["O", 0.8089, 0.2422, 0.5873], ["Zn", 0.0538, 0.7048, 0.0476], ["O", 0.4484, 0.593, 0.5709], ["O", 0.6586, 0.5157, 0.457], ["O", 0.1666, 0.7354, 0.92], ["O", 0.6633, 0.0198, 0.9688], ["O", 0.1034, 0.5602, 0.1249], ["O", 0.0696, 0.2916, 0.695], ["O", 0.8776, 0.1467, 0.3617], ["O", 0.4109, 0.1668, 0.3734], ["O", 0.0414, 0.5648, 0.3573], ["Zn", 0.2494, 0.6195, 0.7871], ["O", 0.8442, 0.1983, 0.8599], ["Zn", 0.1659, 0.4295, 0.6501], ["O", 0.8594, 0.1208, 0.1056], ["Zn", 0.3131, 0.9303, 0.2277], ["Zn", 0.6972, 0.1264, 0.1005], ["Zr", 0.4133, 0.1847, 0.717], ["O", 0.836, 0.8596, 0.2903], ["O", 0.2951, 0.4606, 0.7491], ["O", 0.2229, 0.4433, 0.4911], ["Zn", 0.6602, 0.9125, 0.6004], ["O", 0.2717, 0.9354, 0.8959], ["O", 0.8084, 0.9662, 0.6001], ["O", 0.3341, 0.7929, 0.1288], ["O", 0.6928, 0.5125, 0.9736], ["O", 0.5191, 0.1631, 0.1524], ["Zr", 0.5128, 0.5498, 0.9676], ["Zn", 0.0866, 0.3982, 0.394], ["Zn", 0.8693, 0.767, 0.8579], ["O", 0.2718, 0.0705, 0.1193], ["Zn", 0.7941, 0.2809, 0.4176], ["O", 0.5039, 0.3209, 0.6211], ["Zn", 0.4432, 0.4616, 0.6765], ["Zn", 0.9664, 0.5581, 0.5118], ["Zn", 0.1047, 0.9058, 0.264], ["O", 0.3523, 0.7479, 0.7645], ["O", 0.1081, 0.5903, 0.6978], ["O", 0.3939, 0.0258, 0.6913], ["Zn", 0.3367, 0.5587, 0.4603], ["Zn", 0.9787, 0.5806, 0.8067], ["Zr", 0.1197, 0.8894, 0.8439], ["O", 0.6984, 0.7761, 0.077], ["Zn", 0.3138, 0.0865, 0.9523], ["O", 0.9894, 0.7974, 0.7512], ["Zn", 0.5148, 0.2572, 0.0096], ["Zr", 0.5664, 0.0994, 0.3496], ["Zr", 0.7872, 0.3674, 0.9376], ["O", 0.8439, 0.6389, 0.4448], ["Zn", 0.6822, 0.8373, 0.2378], ["Zn", 0.504, 0.0031, 0.8211], ["O", 0.0317, 0.0375, 0.2292], ["O", 0.0413, 0.9447, 0.9929], ["Zr", 0.9063, 0.3593, 0.675], ["Zn", 0.7551, 0.6227, 0.5819], ["O", 0.4917, 0.5614, 0.1417], ["O", 0.6741, 0.2588, 0.9991], ["O", 0.0272, 0.0366, 0.7888]]}, "run_times": ["r²SCAN and HSE06 on the channel's crystal in our DFT code (4 atoms): 11 s on 16 vCPUs (Intel Xeon).", "melt, quench and vibrations of the glass with PET-MAD, 6 runs (132 atoms): 3,112 to 4,442 s each on 4 vCPUs (AMD EPYC).", "r²SCAN relaxation of the glass in our DFT code, 6 runs (132 atoms): 168 to 598 s each on 16 vCPUs (AMD EPYC).", "levels of the glass in our DFT code, once with HSE06 and twice with dielectric-dependent PBE0, 6 runs (132 atoms): 470 to 1,193 s each on 16 vCPUs (AMD EPYC, Intel Xeon).", "melt and quench of the insulator on the channel with PET-MAD, 10 runs (309 atoms): 808 to 10,649 s each on 16 vCPUs (AMD EPYC, Intel Xeon).", "r²SCAN relaxation of the stack in our DFT code, 10 runs (399 atoms): 396 to 1,175 s each on 16 vCPUs (AMD EPYC, Intel Xeon)."]}